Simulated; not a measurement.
{"formula": "MgZn12", "space_group": "I4/mmm", "property": "relaxed structure and formation energy", "method": {"name": "r²SCAN", "program": "dft", "known_error": "On alloys and other crystals with few anions or none in our tests, it missed measured formation enthalpies by 0.05 eV per atom and volumes by 1.5% on average. Its competing phases and elements may have used any of our builds. Put on one zero, their energies agreed within 0.13 meV per atom in nine of ten, but about one magnetic run in fifty ended in another state."}, "notes": ["A learned potential took the relaxation's first steps, and DFT finished it. No distortion of lower symmetry was looked for, except any that an order of spins or orbitals brings, so the crystal may be unstable against one.", "The hull is built from a list of measured and predicted phases of these elements, in the same method. Most of those were relaxed by a learned potential and then loosely by DFT, which in a few left the potential's cell as it was.", "The states at the Fermi level are averaged over about 0.1 eV.", "A label such as Zn1 counts that element's sites, in the structure's order.", "The formation energy is relative to hcp Mg and hcp Zn.", "Our list of phases has no other structure of this formula, so none was compared."], "structure": {"cell": {"a": 8.734, "c": 5.109}, "sites": [["Mg", "2a", 0, 0, 0], ["Zn", "8f", 0.25, 0.25, 0.25], ["Zn", "8i", 0.3519, 0, 0], ["Zn", "8j", 0.2829, 0.5, 0]], "relaxed_in": "r²SCAN", "before_relaxation": {"source": "a calculated one from the Alexandria database", "space_group": "I4/mmm", "cell": {"a": 8.846, "c": 5.252}, "sites": [["Mg", "2a", 0, 0, 0], ["Zn", "8f", 0.25, 0.25, 0.25], ["Zn", "8i", 0.3503, 0, 0], ["Zn", "8j", 0.284, 0.5, 0]]}}, "values": {"formation_energy_eV_per_atom": -0.006, "energy_above_hull_meV_per_atom": 36, "cohesive_energy_eV_per_atom": 1.5, "band_gap_eV": 0.0, "states_at_fermi_level_per_eV_per_atom": 0.25, "unenhanced_sommerfeld_coefficient_mJ_per_K2_per_mol_of_atoms": 0.58, "density_g_per_cm3": 6.89, "volume_Å3_per_atom": 14.99, "magnetic_order": "none", "dimensions_of_bonding": 3, "is_polar": false, "nearest_neighbours_Å": {"Zn–Zn": 2.55, "Mg–Zn": 3.07}, "neighbours": {"Mg": "20 Zn (4 at 3.07, 8 at 3.18 and 8 at 3.34 Å)", "Zn1": "10 Zn (6 at 2.55 and 4 at 2.68 Å) and 2 Mg at 3.34 Å [icosahedron]", "Zn2": "13 Zn at 2.59 to 3.14 Å and 1 Mg at 3.07 Å", "Zn3": "10 Zn at 2.55 to 2.81 Å and 2 Mg at 3.18 Å [distorted icosahedron]"}, "lowest_mixture_of_other_formulas": [{"formula": "Mg2Zn11", "space_group": "Pm-3", "share_of_atoms": 0.5, "formation_energy_eV_per_atom": -0.084, "structure_is_from": "the Materials Project"}, {"formula": "Zn", "share_of_atoms": 0.5}], "energy_above_that_mixture_meV_per_atom": 36}, "notes_on_the_results": {"notes": ["The relaxed crystal is itself among the listed phases, one from Alexandria.", "No lower state came from starting with parallel spins."]}, "run_times": {"relaxation_and_ground_state": ["The learned potential PET-MAD, first guess at the structure, which DFT may not use (13 atoms): 10 s on 4 vCPUs (AMD EPYC).", "r²SCAN single point, 5 runs (13 atoms): from 7 s (160 k-points, light settings) to 16 s (500 k-points) on 4 vCPUs (AMD EPYC), summing to 58 s.", "r²SCAN relaxation, 2 runs (13 atoms): 7 s (180 k-points, 5 steps) and 12 s (500 k-points, 4 steps) on 16 vCPUs (AMD EPYC).", "r²SCAN single point with band energies (13 atoms, 256 k-points, bands at 140 k-points): 12 s on 16 vCPUs (AMD EPYC).", "Together these used 13 vCPU-minutes."]}}